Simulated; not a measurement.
{"formula": "AgMnVCl6", "space_group": "P-31c", "property": "magnetic ground state among collinear orders", "method": {"name": "r²SCAN+U (U = 1.7 eV on Mn and 1 eV on V)", "program": "dft", "known_error": "On oxides and halides with a U in our tests, it told rightly whether a magnet has a net moment or is an antiferromagnet in 158 of 184, missed measured ordered moments by 0.3 μB on average, and gave an order to 10 of 11 that really have none. Its competing phases and elements may have used any of our builds. Put on one zero, their energies agreed within 0.13 meV per atom in nine of ten, but about one magnetic run in fifty ended in another state."}, "notes": ["The moments are spins alone, and a site's is that within a sphere whose radius is about 0.4 of its atom's shortest bond.", "In our tests on five chlorides and bromides, the gap in r²SCAN with a U was up to 1.5 eV too narrow."], "caution": "Some of these results are doubtful; see the notes after them.", "values": {"magnetic_order": "ferromagnetic", "kind_of_order_is_decided_in_this_method": false, "net_moment_μB_per_formula_unit": 7.0, "magnetisation_T": 0.39, "site_moments_μB": {"Mn": 4.49, "V": 1.78}, "list_of_orders": [{"order": "parallel spins", "energy_meV_per_magnetic_atom": 0}, {"order": "spins opposed in none of the Mn–V pairs at 3.67 Å and half at 5.91 Å", "energy_meV_per_magnetic_atom": 0.3}, {"order": "spins opposed in none of the Mn–V pairs at 3.67 Å and all at 5.91 Å", "energy_meV_per_magnetic_atom": 0.5}, {"order": "spins opposed in 1/3 of the Mn–V pairs at 3.67 Å and all at 5.91 Å", "energy_meV_per_magnetic_atom": 1.4}, {"order": "spins opposed in all of the Mn–V pairs at 3.67 Å and none at 5.91 Å", "energy_meV_per_magnetic_atom": 5.4}, {"order": "Mn opposed to V (spins opposed in all of the Mn–V pairs at 3.67 Å and all at 5.91 Å)", "energy_meV_per_magnetic_atom": 5.6}]}, "structure": {"cell": {"a": 6.351, "c": 11.826}, "sites": [["Ag", "2b", 0, 0, 0], ["Mn", "2c", "1/3", "2/3", 0.25], ["V", "2d", "2/3", "1/3", 0.25], ["Cl", "12i", 0.0164, 0.3633, 0.634]], "relaxed_in": "r²SCAN+U (U = 1.7 eV on Mn and 1 eV on V)", "starting_structure": "a calculated one from the Alexandria database"}, "ground_state": {"method": "r²SCAN+U", "program": "dft", "energy_above_hull_meV_per_atom": 7}, "notes_on_the_results": {"notes": ["By their coarse meshes of k-points, the list's energies can be several meV off.", "The magnetic order is undecided, since the lowest states are too close to rank with confidence. One of them has opposed spins and no net moment, and the values are for another.", "This is the lowest state found from 14 collinear starts. The list's distances and energies, per Mn or V atom, are from rougher runs with fewer k-points, on the structure relaxed from parallel spins. With the full k-points, and relaxed only where that promised a gain, the best other state lies 0.3 meV per Mn or V atom higher. The gap depends on the order: in r²SCAN+U and on the same k-points, another state, with opposed spins and no net moment, has a gap that is 0.13 eV wider. In the rougher runs, an opposed order at +3.3 meV per Mn or V atom has a gap in r²SCAN+U that is 0.34 eV wider than parallel spins'. The list leaves out further states, from +1.5 up.", "The electrons with a U may settle in several states, and this is the lowest that a search found in this cell."]}}